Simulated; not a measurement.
{"material": "amorphous SiO₂/largely crystalline HfO₂ with an oxide layer of 50% Ag and 50% Ba", "family": "dipole layers between amorphous silica and largely crystalline hafnia", "design": {"dopant": "Ag", "codopant": "Ba", "share": 50}, "added_cations_1e14_per_cm2": {"Ag": 3.63, "Ba": 3.63}, "method": "Learned potentials made this structure. NEP89 quenched the two films, and PET-MAD relaxed them, and then, with every mass set to 25 u, melted the middle of the stack at 5000 K, held it at 3200 K for 4.5 ps, cooled it to 1400 K in 9 ps and then to 100 K, and relaxed it. r²SCAN at 500 eV (PAW, Γ point, dipole correction) then relaxed it for up to 12 steps, towards 0.12 eV/Å. Atoms tagged 0 stayed where the potentials put them, and those tagged 2 moved as one body. The undoped stacks' and crystalline oxides' values were calculated beforehand in the DFT code, with the same PAW files. A threshold shift is the vacuum step of a blank, which is the same stack with a layer of HfO₂, less this stack's.", "check_against_measurements": "This method missed its check: for six elements, differences between mean shifts were 0.32 V off, where 0.25 was allowed and predicting no change gives 0.44. That supports a large change's direction, and not its size. The other quantities are unchecked. No measured shift was compared for Ag. No measured shift was compared for Ba.", "limits": "There is no silicon channel, gate metal or fixed charge, and the layer was put at the interface by hand. The potentials have no explicit long-range electrostatics. PET-MAD's energies favour large dipoles more than r²SCAN's do, so it probably exaggerates differences between layers. The slab's free faces can set its gap. The melt's height is fixed by an assumed volume for each oxide, which the added thickness mostly repeats.", "note": "This is one small glass. Its step scatters from glass to glass by 0.6 to 1.2 V, depending on the layer, so only the mean of many is a prediction. A state's shares are as the DFT code divides it among the atoms, and another division would give other shares.", "zero_of_the_shifts": "The blank only adds HfO₂ to HfO₂, which should shift nothing, yet its vacuum step lies 0.26 ± 0.05 V from that of the stack with no layer, for an unknown cause. So the zero of these shifts is unsure by about that much, and those from the blank were mostly more negative than the measured ones.", "threshold_shift_of_all_cells_V": {"mean": -1.157, "standard_error": 0.089, "cells": 121, "mean_from_the_stack_with_no_layer": -0.899}, "r2SCAN": {"vacuum_step_hafnia_less_silica_eV": -1.741, "slab_gap_eV": 2.97, "highest_filled_state_shares": {"Si": 0.0, "O": 0.45, "Hf": 0.03, "Ba": 0.01, "Ag": 0.52}, "lowest_empty_state_shares": {"Si": 0.01, "O": 0.44, "Hf": 0.07, "Ba": 0.05, "Ag": 0.42}, "threshold_shift_V": 0.349, "largest_force_left_eV_per_angstrom": 0.072, "dopants": {"Ag": {"effective_coordination_number": 2.65, "oxygen_bond_angstrom": 2.231, "share_of_its_oxygens_on_Si": 0.3, "share_of_its_oxygens_on_Hf": 0.7}, "Ba": {"effective_coordination_number": 5.51, "oxygen_bond_angstrom": 2.715, "share_of_its_oxygens_on_Si": 0.24, "share_of_its_oxygens_on_Hf": 0.76}}, "Si_O_Si_bridges": 47, "oxygens_on_one_Si": 3, "O_O_bonds": 0}, "structure_from_the_learned_potentials": {"cell_angstrom": [10.5, 10.5, 29.0], "elements": "Si O O O O O O O O O Si Si O Si O O O O O Si O O Si Si Si O O Si O O O O O Si Si Si Si O O O Si O Si O O Si O Si O O O O O O O Si Si O O Si O Si Si O O Si O O O O O Si Hf Hf O Hf Hf O O O Hf O Hf O O O O O O O O O O O Hf Hf O O O O O O O O O O O Hf O O O Hf O Hf Hf O Hf O O Hf O Hf Hf O O Hf O O Hf O O Hf Hf O Hf O O O Hf O Hf O O Hf Ba O O O Ag Ag Ba Ba O Ag Ag O Ba O", "tags": "01001000000011111010000110011010001111010101011010101011001001100001111011121212221222222221112211222112122112121211121212221112211121211112122111111111111111", "positions_angstrom": [[1.001, 0.464, 6.18], [0.829, 9.182, 9.848], [0.733, 9.462, 5.554], [10.414, 1.648, 5.839], [2.764, 8.714, 11.725], [9.079, 9.995, 8.518], [3.467, 5.588, 7.393], [7.79, 6.24, 5.192], [2.524, 7.428, 5.567], [0.857, 7.606, 7.505], [3.625, 1.691, 6.644], [9.263, 5.832, 5.775], [8.917, 1.418, 12.299], [4.267, 9.345, 11.476], [6.296, 1.601, 12.222], [7.481, 3.809, 12.129], [6.64, 6.203, 11.858], [1.061, 4.887, 7.742], [0.454, 10.101, 12.281], [0.24, 6.236, 8.135], [2.949, 3.075, 7.131], [9.174, 3.035, 7.872], [0.988, 7.881, 5.903], [6.868, 4.845, 10.998], [3.9, 4.299, 10.894], [4.939, 6.402, 5.244], [7.831, 2.153, 5.814], [10.492, 1.124, 11.838], [0.024, 6.324, 9.724], [4.55, 7.909, 7.324], [4.807, 1.659, 10.083], [6.599, 3.22, 7.872], [0.977, 0.293, 7.786], [2.572, 4.368, 8.005], [7.68, 2.234, 11.669], [0.067, 10.41, 9.07], [9.874, 6.616, 11.193], [7.22, 9.243, 10.381], [10.41, 6.859, 5.182], [5.486, 8.391, 11.972], [3.802, 6.824, 6.359], [7.836, 2.276, 10.054], [9.294, 2.764, 6.248], [7.865, 4.791, 9.692], [5.089, 1.95, 5.976], [6.768, 7.741, 10.975], [2.933, 4.122, 9.578], [7.906, 3.385, 8.849], [3.882, 3.001, 11.977], [3.947, 0.714, 7.877], [9.744, 5.391, 12.189], [9.305, 6.053, 7.399], [10.494, 1.092, 10.181], [6.349, 5.993, 7.354], [3.387, 5.528, 11.773], [4.764, 1.658, 11.691], [7.565, 9.588, 8.848], [6.233, 4.165, 5.417], [0.549, 7.541, 11.954], [6.339, 5.727, 5.748], [6.504, 0.295, 8.622], [4.961, 0.42, 9.068], [1.158, 8.941, 11.408], [2.498, 0.951, 5.732], [7.126, 8.416, 7.829], [6.422, 2.822, 6.285], [9.533, 4.225, 5.523], [8.498, 7.465, 11.149], [5.928, 7.123, 9.662], [1.723, 8.358, 18.678], [4.406, 9.623, 9.885], [5.906, 7.376, 8.059], [1.832, 3.311, 19.432], [0.573, 4.999, 16.671], [10.485, 9.682, 20.214], [8.792, 7.034, 23.389], [5.332, 10.386, 19.453], [1.789, 8.288, 21.804], [3.544, 9.821, 20.189], [1.792, 0.313, 21.999], [3.541, 9.7, 22.288], [5.291, 8.288, 21.806], [8.453, 9.902, 16.166], [0.045, 5.884, 23.812], [3.541, 3.077, 23.759], [8.792, 5.561, 22.003], [0.042, 8.324, 23.761], [5.29, 3.037, 21.803], [7.038, 3.076, 23.759], [7.041, 8.326, 23.764], [3.543, 0.637, 23.813], [10.015, 4.486, 15.07], [9.347, 4.662, 17.81], [1.902, 0.102, 17.498], [3.542, 4.449, 22.288], [0.042, 9.698, 22.291], [4.804, 3.94, 17.679], [5.446, 4.348, 10.423], [0.042, 3.075, 23.757], [7.041, 0.636, 23.818], [1.792, 3.038, 21.803], [7.08, 9.668, 20.154], [5.046, 6.344, 15.506], [3.542, 5.886, 23.815], [10.17, 6.95, 19.841], [8.791, 8.288, 21.806], [5.294, 0.312, 21.999], [5.088, 8.253, 16.362], [3.502, 4.419, 20.212], [5.29, 5.563, 22.0], [8.856, 9.688, 18.044], [7.041, 9.699, 22.293], [0.752, 1.666, 19.639], [1.793, 7.033, 23.386], [5.169, 3.369, 19.599], [1.424, 3.19, 17.444], [1.389, 8.753, 16.637], [8.791, 0.312, 22.004], [10.404, 9.748, 15.658], [5.292, 1.784, 23.386], [7.062, 4.273, 20.056], [8.791, 1.784, 23.388], [5.291, 7.034, 23.389], [7.04, 5.887, 23.813], [6.123, 1.658, 19.217], [1.74, 10.457, 19.474], [3.161, 8.661, 15.664], [0.042, 0.636, 23.813], [1.793, 1.785, 23.386], [2.424, 5.026, 15.665], [7.851, 1.212, 16.188], [8.758, 8.534, 19.649], [7.04, 4.449, 22.288], [7.773, 6.967, 19.031], [0.043, 4.449, 22.287], [5.139, 9.965, 17.561], [4.462, 7.187, 17.865], [0.188, 4.461, 20.185], [8.775, 5.348, 19.502], [1.794, 5.563, 21.996], [3.842, 5.513, 16.974], [3.538, 8.327, 23.758], [8.791, 3.038, 21.804], [1.575, 6.791, 19.856], [8.735, 1.712, 19.372], [0.943, 2.139, 12.535], [4.144, 0.277, 12.289], [2.05, 5.568, 18.361], [4.528, 6.011, 13.48], [0.414, 1.475, 16.366], [8.187, 6.051, 14.095], [1.388, 4.364, 13.123], [3.484, 1.946, 19.25], [8.821, 2.857, 15.5], [2.362, 7.653, 13.828], [7.008, 8.598, 15.694], [3.81, 1.644, 16.633], [0.475, 7.011, 16.408]]}, "structure_after_r2SCAN": {"cell_angstrom": [10.5, 10.5, 29.0], "elements": "Si O O O O O O O O O Si Si O Si O O O O O Si O O Si Si Si O O Si O O O O O Si Si Si Si O O O Si O Si O O Si O Si O O O O O O O Si Si O O Si O Si Si O O Si O O O O O Si Hf Hf O Hf Hf O O O Hf O Hf O O O O O O O O O O O Hf Hf O O O O O O O O O O O Hf O O O Hf O Hf Hf O Hf O O Hf O Hf Hf O O Hf O O Hf O O Hf Hf O Hf O O O Hf O Hf O O Hf Ba O O O Ag Ag Ba Ba O Ag Ag O Ba O", "tags": "01001000000011111010000110011010001111010101011010101011001001100001111011121212221222222221112211222112122112121211121212221112211121211112122111111111111111", "positions_angstrom": [[1.001, 0.464, 6.18], [0.816, 9.168, 9.813], [0.733, 9.462, 5.554], [10.414, 1.648, 5.839], [2.725, 8.766, 11.686], [9.079, 9.995, 8.518], [3.467, 5.588, 7.393], [7.79, 6.24, 5.192], [2.524, 7.428, 5.567], [0.857, 7.606, 7.505], [3.625, 1.691, 6.644], [9.263, 5.832, 5.775], [8.953, 1.485, 12.292], [4.246, 9.341, 11.441], [6.312, 1.592, 12.231], [7.453, 3.81, 12.124], [6.695, 6.231, 11.863], [1.061, 4.887, 7.742], [0.317, 10.017, 12.236], [0.24, 6.236, 8.135], [2.949, 3.075, 7.131], [9.174, 3.035, 7.872], [0.988, 7.881, 5.903], [6.896, 4.878, 10.987], [3.928, 4.307, 10.848], [4.939, 6.402, 5.244], [7.831, 2.153, 5.814], [10.497, 1.072, 11.816], [0.055, 6.269, 9.724], [4.55, 7.909, 7.324], [4.839, 1.664, 10.066], [6.599, 3.22, 7.872], [0.977, 0.293, 7.786], [2.572, 4.368, 8.005], [7.682, 2.245, 11.656], [0.064, 10.406, 9.056], [9.832, 6.601, 11.151], [7.187, 9.279, 10.392], [10.41, 6.859, 5.182], [5.451, 8.38, 11.948], [3.802, 6.824, 6.359], [7.83, 2.272, 10.048], [9.294, 2.764, 6.248], [7.894, 4.789, 9.689], [5.089, 1.95, 5.976], [6.769, 7.752, 10.954], [2.941, 4.076, 9.565], [7.906, 3.385, 8.849], [3.926, 3.017, 11.953], [3.947, 0.714, 7.877], [9.653, 5.403, 12.167], [9.305, 6.053, 7.399], [10.496, 1.091, 10.166], [6.349, 5.993, 7.354], [3.37, 5.557, 11.668], [4.788, 1.66, 11.664], [7.565, 9.588, 8.848], [6.233, 4.165, 5.417], [0.546, 7.496, 11.897], [6.339, 5.727, 5.748], [6.504, 0.295, 8.622], [4.964, 0.418, 9.054], [1.118, 8.919, 11.371], [2.498, 0.951, 5.732], [7.126, 8.416, 7.829], [6.422, 2.822, 6.285], [9.533, 4.225, 5.523], [8.496, 7.467, 10.956], [5.913, 7.123, 9.66], [1.704, 7.781, 18.381], [4.396, 9.624, 9.858], [5.906, 7.376, 8.059], [1.874, 2.721, 19.138], [0.616, 4.41, 16.404], [10.482, 9.106, 19.888], [8.804, 6.443, 23.06], [5.326, 9.901, 19.162], [1.8, 7.697, 21.475], [3.55, 9.25, 19.869], [1.804, -0.278, 21.67], [3.553, 9.109, 21.959], [5.303, 7.697, 21.477], [8.49, 9.349, 15.84], [0.056, 5.293, 23.483], [3.553, 2.486, 23.43], [8.803, 4.97, 21.674], [0.053, 7.733, 23.432], [5.302, 2.446, 21.474], [7.049, 2.485, 23.43], [7.052, 7.735, 23.435], [3.554, 0.046, 23.484], [10.05, 3.987, 14.8], [9.373, 4.029, 17.527], [1.863, -0.475, 17.166], [3.553, 3.858, 21.959], [0.053, 9.108, 21.962], [4.861, 3.402, 17.372], [5.474, 4.384, 10.406], [0.054, 2.484, 23.428], [7.052, 0.046, 23.488], [1.804, 2.448, 21.474], [7.062, 9.08, 19.821], [5.182, 5.807, 15.368], [3.554, 5.295, 23.486], [10.175, 6.385, 19.576], [8.802, 7.697, 21.477], [5.305, -0.278, 21.67], [5.097, 7.739, 16.166], [3.54, 3.832, 19.897], [5.302, 4.972, 21.67], [8.892, 9.166, 17.72], [7.053, 9.108, 21.964], [0.807, 1.079, 19.325], [1.805, 6.442, 23.057], [5.224, 2.816, 19.276], [1.5, 2.607, 17.148], [1.382, 8.151, 16.341], [8.802, -0.279, 21.674], [10.406, 9.076, 15.298], [5.304, 1.193, 23.057], [7.081, 3.749, 19.746], [8.803, 1.193, 23.059], [5.303, 6.443, 23.06], [7.052, 5.296, 23.484], [6.22, 1.13, 18.961], [1.743, 9.846, 19.144], [3.185, 8.07, 15.423], [0.054, 0.045, 23.484], [1.804, 1.194, 23.057], [2.476, 4.539, 15.422], [7.918, 0.667, 15.83], [8.757, 7.984, 19.31], [7.052, 3.859, 21.959], [7.848, 6.412, 18.587], [0.054, 3.858, 21.958], [5.152, 9.491, 17.264], [4.445, 6.691, 17.666], [0.219, 3.883, 19.86], [8.801, 4.8, 19.179], [1.806, 4.972, 21.667], [3.878, 4.996, 16.752], [3.549, 7.736, 23.429], [8.802, 2.447, 21.475], [1.578, 6.222, 19.573], [8.798, 1.196, 18.94], [1.061, 1.962, 12.532], [4.16, 0.279, 12.253], [2.082, 4.994, 18.098], [4.623, 5.87, 13.34], [0.44, 0.908, 15.943], [8.128, 5.677, 14.237], [1.34, 4.271, 12.874], [3.578, 1.364, 18.922], [8.873, 2.313, 15.105], [2.3, 7.285, 13.53], [7.037, 8.03, 15.452], [3.764, 1.162, 16.277], [0.426, 6.418, 16.205]]}, "run_times": ["melt and quench of 2 cells with the learned potential PET-MAD, 64 runs (158 atoms): 1,926 to 5,491 s each on 4 vCPUs (AMD EPYC, Intel Xeon).", "r²SCAN relaxation, 122 runs (158 atoms): 113 to 1,238 s each on 16 vCPUs (AMD EPYC, Intel Xeon).", "HSE06 single point, 3 runs (158 atoms): 436 to 869 s each on 16 vCPUs (AMD EPYC, Intel Xeon)."]}